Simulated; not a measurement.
{"formula": "Cu2MgSiTeSe3", "space_group": "Cm", "property": "relaxed structure and formation energy", "method": {"name": "r²SCAN", "program": "dft", "known_error": "On compounds other than oxides and halides in our tests, it missed measured formation enthalpies by 0.06 eV per atom and volumes by 1.6% on average. Its competing phases and elements may have used any of our builds. Put on one zero, their energies agreed within 0.13 meV per atom in nine of ten, but about one magnetic run in fifty ended in another state."}, "notes": ["A learned potential took the relaxation's first steps, and DFT finished it. No distortion of lower symmetry was looked for, except any that an order of spins or orbitals brings, so the crystal may be unstable against one.", "The values with spin–orbit coupling rest on a further run, with no atom moved. All the others leave it out.", "The hull is built from a list of measured and predicted phases of these elements, in the same method. Most of those were relaxed by a learned potential and then loosely by DFT, which in a few left the potential's cell as it was.", "In our tests the cohesive energies of 22 transition metals missed by 0.4 eV per atom on average, and a compound carries its elements' errors in proportion.", "A label such as Se1 counts that element's sites, in the structure's order.", "The formation energy is relative to fcc Cu, hcp Mg, diamond Si, trigonal Te and trigonal Se.", "Our list of phases has no other structure of this formula, so none was compared.", "r²SCAN puts Cu's and Ag's filled d levels too high, so such a compound's gap is typically 0.6 to 1.1 eV too narrow, and can close."], "values": {"formation_energy_eV_per_atom": -0.553, "energy_above_hull_meV_per_atom": 49, "cohesive_energy_eV_per_atom": 3.56, "band_gap_eV": 1.12, "gap_is_direct": true, "least_direct_gap_eV": 1.12, "density_g_per_cm3": 4.85, "volume_Å3_per_atom": 23.3, "magnetic_order": "none", "formation_energy_with_spin_orbit_eV_per_atom": -0.549, "band_gap_with_spin_orbit_eV": 1.08, "least_direct_gap_with_spin_orbit_eV": 1.08, "dimensions_of_bonding": 3, "is_polar": true, "nearest_neighbours_Å": {"Si–Se": 2.31, "Cu–Se": 2.42, "Si–Te": 2.51, "Mg–Se": 2.59}, "neighbours": {"Cu": "3 Se (2 at 2.42 and 1 at 2.43 Å) and 1 Te at 2.55 Å [CuSe₃Te tetrahedron, angles 104 to 117°]", "Mg": "3 Se (1 at 2.59 and 2 at 2.61 Å) and 1 Te at 2.79 Å [MgSe₃Te tetrahedron, angles 104 to 119°]", "Si": "3 Se (1 at 2.31 and 2 at 2.32 Å) and 1 Te at 2.51 Å [SiSe₃Te tetrahedron, angles 105 to 113°]", "Te": "1 Si at 2.51 Å, 2 Cu at 2.55 Å and 1 Mg at 2.79 Å", "Se1": "1 Si at 2.31 Å, 2 Cu at 2.42 Å and 1 Mg at 2.59 Å", "Se2": "1 Si at 2.32 Å, 2 Cu at 2.42 and 2.43 Å and 1 Mg at 2.61 Å"}, "shortest_distances_of_other_pairs_Å": {"Cu–Mg": 3.87, "Cu–Cu": 3.89, "Cu–Si": 3.92, "Mg–Si": 3.92}, "lowest_mixture_of_other_formulas": [{"formula": "Mg2SiSe4", "space_group": "Pnma", "share_of_atoms": 0.438, "formation_energy_eV_per_atom": -1.085, "structure_is_from": "the Materials Project"}, {"formula": "Cu7Te4", "space_group": "P-3m1", "share_of_atoms": 0.344, "formation_energy_eV_per_atom": -0.081, "structure_is_from": "OQMD"}, {"formula": "SiSe2", "space_group": "P2_1/c", "share_of_atoms": 0.161, "formation_energy_eV_per_atom": -0.526, "structure_is_by_analogy": true}, {"formula": "Cu3SiSe4", "space_group": "I-42m", "share_of_atoms": 0.036, "formation_energy_eV_per_atom": -0.36, "structure_is_from": "OQMD"}, {"formula": "Cu4Si", "space_group": "P2_13", "share_of_atoms": 0.022, "formation_energy_eV_per_atom": -0.081, "structure_is_from": "our own calculations"}], "energy_above_that_mixture_meV_per_atom": 49}, "structure": {"cell": {"a": 8.221, "b": 8.182, "c": 6.846, "beta": 125.95}, "sites": [["Cu", "4b", 0, 0.2374, 0], ["Mg", "2a", 0.4959, 0, 0.4671], ["Si", "2a", 0.9797, 0, 0.4823], ["Te", "2a", 0.3571, 0, 0.7535], ["Se", "2a", 0.885, 0, 0.7397], ["Se", "4b", 0.3611, 0.2746, 0.2292]], "relaxed_in": "r²SCAN", "before_relaxation": {"source": "a calculated one from the Open Quantum Materials Database", "space_group": "Cm", "cell": {"a": 8.277, "b": 8.233, "c": 6.903, "beta": 126.02}, "sites": [["Cu", "4b", 0, 0.237, 0], ["Mg", "2a", 0.496, 0, 0.4668], ["Si", "2a", 0.98, 0, 0.4814], ["Te", "2a", 0.3587, 0, 0.7535], ["Se", "2a", 0.8849, 0, 0.7393], ["Se", "4b", 0.361, 0.2734, 0.2274]]}}, "notes_on_the_results": {"notes": ["Through its 1 Te and 3 Se, Cu shares corners with 4 Cu (Cu–Se/Te–Cu 107 to 116°), 4 Mg and 4 Si. Through its 1 Te and 3 Se, Mg shares corners with 8 Cu and 4 Si. Through its 1 Te and 3 Se, Si shares corners with 8 Cu and 4 Mg.", "The SiSe₂ in the mixture lies 9 meV per atom below a measured form, which is in space group Ibam (COD 2107125).", "No moments survive from a start with parallel spins.", "The band gap is direct, at Γ."]}, "run_times": {"relaxation_and_ground_state": ["The learned potential PET-MAD, first guess at the structure, which DFT may not use (8 atoms): 11 s on 4 vCPUs (Intel Xeon).", "r²SCAN single point, 3 runs (8 atoms): from 13 s (32 k-points) to 24 s (200 k-points) on 4 vCPUs, summing to 53 s.", "r²SCAN relaxation (8 atoms, 60 k-points, 5 steps): 12 s on 4 vCPUs (AMD EPYC).", "r²SCAN single point with band energies, 2 runs (8 atoms, 60 k-points): 17 s (bands at 5 k-points) and 34 s (bands at 116 k-points) on 4 vCPUs.", "r²SCAN+SOC single point with band energies (8 atoms, 32 k-points, bands at 8 k-points): 16 s on 4 vCPUs (AMD EPYC).", "Together these used 9.5 vCPU-minutes."]}}